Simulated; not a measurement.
{"formula": "MgZnCoF6", "space_group": "P-31c", "property": "dielectric response", "method": {"name": "r²SCAN+U (U = 2.3 eV on Co) finite displacements for the vibrations and the Born charges, by forces and Berry phases, and HSE06 perturbation theory for the electronic permittivity, at 0 K, in its magnetic order", "program": "dft", "known_error": "In our tests of this method on magnetic insulators in which HSE06 gave a value, most of them with a U, the electronic permittivity was typically 5% from the measured one (12 crystals, whose mean errors reached 10%), and the static one typically 7% (15, many measured at room temperature, whose mean errors reached 21%)."}, "notes": ["Perturbation theory here doesn't take r²SCAN with spin, so the electronic permittivity is HSE06's, on the same structure.", "The indices and the reflectance, at normal incidence, hold well below the gap and above the vibrations, and the polarisability is by Clausius and Mossotti's relation. A single permittivity is a mean over directions, and the single index and the reflectance follow from the mean electronic permittivity. The principal indices are listed lowest first, and the birefringence is their spread.", "Tensors have x along a and y in the plane of a and b, and a Born tensor is that of the atom at its site's listed position, with a row for each direction of the field.", "The listed frequencies are harmonic, at Γ and transverse, with each degenerate set given once. Stability away from Γ wasn't calculated.", "The remaining notes are on the crystal's structure and ground state.", "In our tests on five chlorides and bromides, the gap in r²SCAN with a U was up to 1.5 eV too narrow. We have tested no fluoride, whose gap may be several eV too narrow.", "r²SCAN+U can choose the wrong magnetic order, or give one to a crystal that really has none."], "caution": "The crystal's structure or ground state is in some doubt; see the notes after the results.", "values": {"static_permittivity": 6.2, "electronic_permittivity": 2.22, "ionic_permittivity": 3.99, "refractive_index": 1.49, "principal_refractive_indices": [1.458, 1.503, 1.503], "birefringence": 0.045, "reflectance_below_the_gap": 0.039, "electronic_polarisability_Å3_per_formula_unit": 6.9, "static_permittivity_tensor": [[5.94, 0, 0], [0, 5.94, 0], [0, 0, 6.74]], "electronic_permittivity_tensor": [[2.26, 0, 0], [0, 2.26, 0], [0, 0, 2.13]], "born_charges_e": [{"site": "Mg", "mean": 2.19, "tensor": [[2.14, -0.01, 0], [0.01, 2.14, 0], [0, 0, 2.29]]}, {"site": "Zn", "mean": 2.19, "tensor": [[2.34, 0, 0], [0, 2.34, 0], [0, 0, 1.9]]}, {"site": "Co", "mean": 2.11, "tensor": [[2.23, 0, 0], [0, 2.23, 0], [0, 0, 1.88]]}, {"site": "F", "mean": -1.08, "tensor": [[-1.14, -0.1, 0.13], [-0.1, -1.1, -0.25], [0.15, -0.28, -1.01]]}], "infrared_active_frequencies_cm-1": [117, 145, 177, 197, 221, 252, 312, 315, 336, 343, 349, 388, 395, 447], "permittivity_that_each_adds": [0.03, 0.01, 0.97, 0.27, 0.64, 0.0, 0.03, 0.0, 0.61, 0.06, 0.0, 0.54, 0.83, 0.0], "other_optical_frequencies_cm-1": [88, 111, 142, 184, 226, 248, 254, 260, 294, 298, 311, 314, 327, 373, 393, 402, 412, 482, 491, 521], "highest_polar_longitudinal_frequency_cm-1": 547}, "structure": {"cell": {"a": 5.124, "c": 8.819}, "sites": [["Mg", "2b", 0, 0, 0], ["Zn", "2c", "1/3", "2/3", 0.25], ["Co", "2d", "2/3", "1/3", 0.25], ["F", "12i", -0.0023, 0.3256, 0.6274]], "relaxed_in": "r²SCAN+U (U = 2.3 eV on Co)", "starting_structure": "a calculated one from the Alexandria database"}, "ground_state": {"method": "r²SCAN+U", "program": "dft", "energy_above_hull_meV_per_atom": 34, "magnetic_order": "ferromagnetic", "kind_of_order_is_decided_in_this_method": false}, "notes_on_the_results": {"notes": ["Of the 3.99 that the ions add to the mean permittivity, 0.97 comes from the vibration at 177 cm⁻¹ (kinetic energy 77% F), 0.83 from that at 395 cm⁻¹ (71% F and 24% Mg) and 0.64 from that at 221 cm⁻¹ (77% F and 14% Co). The polar vibrations' mean frequency, weighted by what each adds and taken over inverse squares, is 244 cm⁻¹.", "The lowest optical vibration's kinetic energy is 47% Zn, 38% Co and 14% F, and the highest one's 66% F and 34% Mg.", "The structure's symmetry forbids piezoelectricity.", "For comparison, the crystal was relaxed again and calculated wholly in PBEsol, with a U of 3.32 eV on Co. Its volume there is 0.6% larger. Its gap on the k-mesh is then 3.48 eV. That gives a mean electronic permittivity of 2.45 and a static one of 6.74, with the lowest vibration at 91 cm⁻¹. That relaxation, and any run in PBEsol with phonons or Berry phases, count in this record's times, but not in its values.", "The remaining notes are on the crystal's structure and ground state.", "The magnetic order is undecided, since the lowest states are too close to rank with confidence."]}, "run_times": {"this_property": ["r²SCAN+U finite-difference Γ-point phonons with their ground state (18 atoms, 48 k-points, spin-polarised): 1.9 min on 16 vCPUs (Intel Xeon).", "r²SCAN+U single point with Berry-phase polarisation (18 atoms, 75 k-points, spin-polarised): 19 s on 4 vCPUs (Intel Xeon).", "r²SCAN+U single point with Berry-phase polarisation, 9 runs (18 atoms, 75 k-points, spin-polarised): 10 to 21 s each on 16 vCPUs, summing to 2.1 min.", "HSE06 single point (18 atoms, 18 k-points, spin-polarised): 53 s on 16 vCPUs (AMD EPYC).", "HSE06 DFPT permittivity and Born charges with their ground state (18 atoms, 18 k-points, further k-points of its own for the field's response, spin-polarised): 2.9 min on 16 vCPUs (Intel Xeon).", "PBEsol+U single point, 5 runs (18 atoms, spin-polarised): from 8 s (48 k-points) to 29 s (320 k-points) on 4 vCPUs (AMD EPYC), summing to 63 s.", "PBEsol+U search for the lowest filling of the orbitals, 2 runs (18 atoms, 18 k-points, spin-polarised, light settings): 7 to 55 s each on 4 vCPUs (AMD EPYC).", "PBEsol+U relaxation (18 atoms, 48 k-points, spin-polarised, 5 steps): 16 s on 4 vCPUs (AMD EPYC).", "PBEsol+U single point with band energies, 2 runs (18 atoms, 320 k-points, spin-polarised): 12 s (bands at 9 k-points) and 15 s (bands at 51 k-points) on 16 vCPUs (AMD EPYC).", "PBEsol+U DFPT Γ-point phonons, permittivity and Born charges with their ground state (18 atoms, 48 k-points, further k-points of its own for the field's response, spin-polarised): 54 s on 16 vCPUs (AMD EPYC).", "Together these used 2.6 vCPU-hours."]}}